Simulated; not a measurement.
{"formula": "Sr2Pb3", "space_group": "P4/mbm", "property": "electron–phonon coupling and superconductivity", "method": {"name": "Harmonic phonons and their coupling to the electrons by linear response in r²SCAN, without spin–orbit coupling, and then the isotropic Eliashberg equations, with an assumed μ* of 0.13, the conventional value (arXiv:cond-mat/9604124), which we take at the phonons' root mean square energy", "program": "dft", "known_error": "In our tests on 39 superconductors it gave 0.3 to 5.5 times the measured transition temperature, and typically 1.3 times, on 20 its λ was typically 1.5 times the value inferred from experiment, and a few metals that hardly superconduct, or don't, got transitions of up to 12 K."}, "notes": ["The mesh of phonons stands for a supercell 12 Å wide. The electrons' smearing of 0.4 eV, with which the phonons were calculated, can hide a weak charge-density wave. For the sums over the Fermi surface, the phonons and their coupling were interpolated onto a much denser mesh.", "Spin–orbit coupling is left out, which may matter with Pb.", "Our own script gets the gap at 0 K, which is Δ and not 2Δ, from the isotropic transition by Mitrović's fit, the coherence length from that gap, and the penetration depth from λ and the plasma energy, as means over directions for a crystal without defects."], "values": {"electron_phonon_coupling_lambda": 0.78, "lambda_by_the_element_that_moves": {"Sr": 0.16, "Pb": 0.62}, "three_lowest_branches_share_of_lambda_percent": 36, "most_strongly_coupled_share_of_the_zone_that_gives_half_of_lambda_percent": 45, "superconducting_temperature_K": 2.0, "superconducting_temperature_at_other_mu_star_K": {"0.10": 2.6, "0.16": 1.5}, "superconducting_temperature_anisotropic_K": 2.1, "superconducting_temperature_by_mcmillans_formula_K": 2.2, "superconducting_temperature_by_allen_and_dynes_formula_K": 2.3, "superconducting_gap_meV": 0.32, "gap_spread_percent": 31, "london_penetration_depth_nm": 67, "coherence_length_nm": 240, "sommerfeld_coefficient_with_phonon_enhancement_mJ_per_K2_per_mol_of_formula_units": 10, "states_of_both_spins_at_fermi_level_per_eV_per_atom": 0.49, "plasma_energy_eV": 3.9, "root_mean_square_fermi_speed_1e6_m_per_s": 0.64, "coupling_weighted_logarithmic_mean_phonon_energy_meV": 5.3, "coupling_weighted_root_mean_square_phonon_energy_meV": 6.7, "lambda_times_mean_square_phonon_energy_meV2": 35, "phonon_energy_below_which_half_of_lambda_lies_meV": 4.7, "highest_phonon_energy_meV": 16}, "structure": {"cell": {"a": 8.368, "c": 4.987}, "sites": [["Sr", "4g", 0.1731, 0.6731, 0], ["Pb", "2b", 0, 0, 0.5], ["Pb", "4h", 0.3715, 0.8715, 0.5]], "relaxed_in": "r²SCAN", "starting_structure": "a measured one from the Crystallography Open Database"}, "ground_state": {"method": "r²SCAN", "program": "dft", "energy_above_hull_meV_per_atom": 11, "magnetic_order": "none"}, "notes_on_the_results": {"notes": ["The anisotropic transition temperature is from equations that let the gap vary over the Fermi surface, and follow the density of states away from the Fermi level. At a quarter of that temperature, the middle 90% of the states at the Fermi level have gaps of 0.27 to 0.37 meV, a spread of 31% of their mean.", "With an eighth of the points on the mesh for the Fermi surface, λ comes out 1% higher, and the transition within 0.1 K. The full mesh's density of states is within 3% of the converged one. The phonons' own mesh wasn't refined. At q = (0.5, 0, 0), q = (0.5, 0, 0.5), q = (0.5, 0.5, 0) and q = (0.5, 0.5, 0.5) in the reciprocal axes of the cell that is given, where a distortion would double the primitive cell, the phonons are merely interpolated, so an instability there could be missed."]}, "run_times": {"this_property": ["r²SCAN single point, 2 runs (10 atoms): 7 s (24 k-points) and 21 s (250 k-points) on 4 vCPUs (Intel Xeon).", "r²SCAN relaxation (10 atoms, 128 k-points, 2 steps): 6 s on 16 vCPUs (AMD EPYC).", "r²SCAN DFPT electron–phonon coupling with its ground state, Boltzmann resistivity and Eliashberg equations (10 atoms, 108 k-points, 4-point q-mesh, 2,048-point fine k- and q-mesh): 59 min on 60 vCPUs (Intel Xeon).", "Together these used 59 vCPU-hours."]}}